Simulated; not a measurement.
{"formula": "Ca2MgNi9", "space_group": "R-3m", "property": "magnetocrystalline anisotropy and orbital moments", "method": {"name": "r²SCAN with spin–orbit coupling, in the projected form, by second variation, summed by tetrahedra, without the spins' canting", "program": "dft", "known_error": "On 20 ferromagnetic metals in our tests, given their measured structures and orders, it had the measured easy direction for 16 and the anisotropy constant within a factor of two for 10, but another order can reverse its sign. r²SCAN has no unique form for spins that can tilt. On 60 random magnets with small cells, in the DFT code but with smearing, older PAW data and coarser k-meshes, the spin–orbit part in its multicollinear form, which we trust less, differed from the projected form's by a median of 21%, and had the other sign for 6."}, "notes": ["These values belong to the calculated collinear order, which may well not be the real one, and another order would have others.", "The anisotropy field is 2K/M, the magnetic hardness is √(K/μ₀M²), and the bound on the energy product is for a coercivity as large as that field.", "The anisotropy is for 0 K, and includes the dipolar energy. We haven't tested the orbital moments against measurements.", "An element's sites are numbered as they come in the structure.", "The remaining notes are on the crystal's structure and ground state.", "r²SCAN can give a metal moments that are too large, or that the real one lacks, and can choose the wrong order."], "caution": "The crystal's structure or ground state is in some doubt; see the notes after the results.", "values": {"anisotropy_constant_MJ_per_m3": 0.45, "anisotropy_energy_meV_per_magnetic_atom": 0.051, "easy_axis": "c", "direction_is_clear_of_the_k_point_error": true, "anisotropy_field_T": 4.7, "magnetic_hardness_parameter": 3.11, "bound_on_the_energy_product_kJ_per_m3": 12, "spin_magnetisation_T": 0.24, "orbital_moments_μB": {"spins along c": {"Ni1": 0.023, "Ni2": 0.037, "Ni3": 0.037}, "spins along a": {"Ni1": 0.022, "Ni2": 0.04, "Ni3": 0.034}}}, "structure": {"cell": {"a": 4.857, "c": 24.135}, "sites": [["Ca", "6c", 0, 0, 0.1385], ["Mg", "3a", 0, 0, 0], ["Ni", "3b", 0, 0, 0.5], ["Ni", "6c", 0, 0, 0.3325], ["Ni", "18h", 0.1658, 0.8342, 0.4129]], "relaxed_in": "r²SCAN", "starting_structure": "a calculated one from the Open Quantum Materials Database"}, "ground_state": {"method": "r²SCAN", "program": "dft", "energy_above_hull_meV_per_atom": 56, "magnetic_order": "ferromagnetic", "kind_of_order_is_decided_in_this_method": false}, "notes_on_the_results": {"notes": ["Spin–orbit coupling is added to the collinear state by second variation. In r²SCAN the spin moments within atomic spheres are Ca −0.05, Ni1 0.31, Ni2 0.52, Ni3 0.48 μB.", "The easy axis is c. Spins at right angles to it, along a, cost 0.051 meV per magnetic atom more, so K = 0.45 MJ/m³, to within about 0.05 from the k-points and how they are summed.", "In meV per magnetic atom, the energy along a less that along c is made of +0.041 from spin–orbit coupling in second variation with smearing, +0.010 from removing the smearing and +0.000 from the dipolar fields between the atoms (without a sample's shape). Half the change in each element's spin–orbit energy is Ca +0.000, Mg +0.000, Ni +0.040. That splits what two elements cause together equally between them, and would add up to the first part if second order were exact.", "Orbital moments are means over a site's atoms, projected on orthogonalised (Löwdin) atomic orbitals, in second variation, and positive where parallel to the atom's spin.", "The dipolar part is summed over the spin density of the run without spin–orbit coupling. It leaves out each atom's field on itself, taking an atom to be all the points that lie nearest to it.", "In its projected form, r²SCAN sees the spin density only along the direction that is being tested, so a tilt of the spins away from that direction has no exchange field. Symmetry lets the spins cant when they lie along some of these directions. The projected form leaves out the energy of that canting, which can exceed the whole anisotropy, and reverse its sign.", "The finest k-mesh has 2,048 points. The directions' energies are summed on it by tetrahedra, which have no smearing but converge more slowly with the k-mesh. The density, the spin and orbital moments and the elements' shares have a Gaussian smearing of 0.1 eV. The PAW data and the cutoff, of 528 eV, are the defaults of the DFT code.", "The remaining notes are on the crystal's structure and ground state.", "The magnetic order is undecided, since the lowest states are too close to rank with confidence."]}, "run_times": {"this_property": ["r²SCAN single point (12 atoms, 256 k-points, spin-polarised): 48 s on 4 vCPUs (Intel Xeon).", "NumPy and SciPy, dipolar sum over the spin density: 11 s on 4 vCPUs (Intel Xeon).", "r²SCAN single point with force-theorem magnetic anisotropy, continued from the converged state (12 atoms, 256 k-points, 2,048-point k-mesh for the non-self-consistent bands, spin-polarised): 10 min on 4 vCPUs (Intel Xeon).", "Together these used 45 vCPU-minutes."]}}